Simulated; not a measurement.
{"material": "amorphous Zn₆₅Ga₂₃Al₁₂ oxide", "family": "amorphous oxide semiconductors", "design": {"base": "Zn", "second": "Al", "second_percent": 12, "third": "Ga", "third_percent": 23, "fourth": null, "fourth_percent": 0}, "nominal_atomic_percent": {"Al": 5.52, "Ga": 10.57, "O": 54.02, "Zn": 29.89}, "method": "One cell of this glass, which learned potentials quenched from the melt and DFT then relaxed. One cell's values scatter about the glass's. Springs kept the hot anions from pairing. So fast a quench leaves more disorder than a real glass has, and the composition may really crystallise or unmix. VASP then calculated the cells in r²SCAN+rVV10 at one k-point, without spin. A cell counts as relaxed if no force is over 0.15 eV/Å. A learned potential proposes how the ions follow a strain or a field, and directions in which it slides are pinned. That can leave one cell's modulus a fifth too high. The moduli are Voigt's averages, an upper bound. Neighbours are counted within 1.32 times the cation's usual distance to its three nearest anions, and their means are over the cations. The mean bond length averages each kind of bond's median. The formation energy is from the elements' crystals and molecules, whose runs had their own cutoff and k-meshes, with no correction. The electrons' responses are plain r²SCAN's. ε∞ is from our DFT code, by perturbation theory on a 3×3×3 mesh, with the cells as VASP had relaxed them. The ions' part of κ is VASP's, with Born charges from a finite field at one k-point. The spectrum is VASP's, of independent electrons on a 3×3×3 mesh, with the empty bands raised by HSE06's shift. Tauc's line is fitted where α is 30,000 to 200,000 per cm, and no gap is given where it ends well below the cells' lowest transitions. The index is at 633 nm, from our DFT code's ε∞, with that spectrum's dispersion.", "check_against_measurements": {"summary": "Against measurements on dense films and bulk glasses of oxides and oxynitrides, this method's mean error, and its root-mean-square error in a change, were: density 1% low and 5% (45 cases); Young's modulus 18% low and 21% (29 cases); index 1% high and 3% (34 cases); dielectric constant κ 3% low and 37% (76 cases); Tauc gap 13% low and 23% (31 cases, and 1 with no value). Over amorphous materials of all sorts, they were 1% high and 2% for 50 bond lengths, and 1% high and 13% for 53 coordination numbers. No formation energy or thermal conductivity was compared. Those cases had ε∞ from VASP's finite field at one k-point, so the index and κ with our DFT code's ε∞ haven't been compared with measurements.", "properties": {"density": {"bar": "met", "least_change_taken_as_resolved": "12%"}, "Young's modulus": {"bar": "missed, with an error in a change of 21% (23% among films), against a bar of 11% and 64% for predicting no change", "least_change_taken_as_resolved": "26%"}, "refractive index": {"bar": "missed, with an error in a change of 4.1% among films, against a bar of 3.5% and 19% for predicting no change", "least_change_taken_as_resolved": "7%"}, "dielectric constant κ": {"bar": "missed, with an error in a change of 37% (45% among films), against a bar of 15% and 90% for predicting no change", "least_change_taken_as_resolved": "57%"}, "mean bond length": {"bar": "missed, with an error in a change of 2.7% among films, against a bar of 2% and 22% for predicting no change", "least_change_taken_as_resolved": "4%"}, "mean coordination number": {"bar": "missed, with an error in a change of 13% (15% among films), against a bar of 10% and 69% for predicting no change", "least_change_taken_as_resolved": "17%"}}}, "atoms_in_the_cell": {"Al": 5, "Ga": 11, "O": 54, "Zn": 30}, "density_g_per_cm3": 5.117, "youngs_modulus_gpa": 95.688, "mean_coordination": 4.196, "mean_bond_length_angstrom": 1.932, "formation_energy_ev_per_atom": -1.862, "static_dielectric_constant": 11.587, "refractive_index": 1.979, "bulk_modulus_gpa": 102.519, "shear_modulus_gpa": 35.587, "electronic_dielectric_constant": 3.761, "hse06_gap_between_levels_at_gamma_ev": 2.976, "failures": [], "structure_from_the_learned_potential": {"cubic_cell_side_angstrom": 10.69, "positions_angstrom": {"Al": [[6.306, 7.667, 8.385], [1.89, 5.94, 9.91], [0.067, 9.504, 1.398], [4.558, 2.525, 8.217], [6.353, 8.468, 4.894]], "Ga": [[1.358, 6.809, 2.357], [7.596, 2.38, 9.44], [0.05, 1.234, 3.304], [8.069, 0.755, 1.638], [7.821, 2.422, 4.705], [4.635, 10.042, 6.921], [9.611, 4.682, 5.957], [3.97, 8.72, 3.146], [5.903, 0.42, 4.071], [9.723, 5.404, 9.055], [2.523, 3.515, 3.072]], "O": [[2.922, 9.919, 6.236], [6.072, 3.152, 8.786], [4.179, 10.656, 0.536], [4.517, 8.098, 1.495], [7.559, 7.331, 5.25], [6.417, 7.874, 10.153], [4.618, 0.805, 7.984], [7.55, 6.769, 2.119], [9.607, 5.574, 4.372], [5.908, 1.929, 5.182], [7.511, 9.894, 0.803], [4.811, 7.796, 4.505], [3.942, 4.697, 3.995], [9.755, 0.096, 2.189], [0.682, 4.519, 6.45], [6.08, 6.026, 7.854], [8.047, 0.75, 8.816], [9.418, 4.585, 1.397], [4.852, 8.556, 7.966], [1.164, 1.765, 7.311], [9.372, 6.905, 10.027], [1.361, 7.036, 8.611], [6.105, 9.969, 5.856], [3.081, 6.503, 6.644], [3.311, 2.5, 9.523], [5.812, 4.734, 0.923], [3.494, 5.322, 9.639], [2.394, 9.533, 9.194], [1.746, 9.899, 1.635], [3.919, 3.623, 7.006], [1.429, 2.056, 2.407], [8.648, 3.902, 9.19], [7.091, 4.077, 3.504], [10.463, 7.873, 2.173], [0.664, 4.648, 9.694], [7.175, 1.372, 3.084], [0.242, 1.794, 10.216], [9.68, 2.596, 3.922], [9.191, 5.88, 7.367], [2.323, 7.791, 3.64], [8.544, 0.86, 5.702], [2.765, 2.469, 4.699], [8.102, 3.658, 6.145], [1.38, 4.992, 2.761], [10.102, 9.479, 10.448], [0.73, 0.1, 4.638], [10.499, 10.104, 7.773], [0.134, 7.864, 6.033], [7.989, 2.265, 0.582], [7.774, 8.619, 7.903], [6.595, 9.453, 3.462], [3.852, 2.958, 1.854], [1.941, 6.999, 0.624], [4.077, 10.59, 3.514]], "Zn": [[8.337, 8.653, 9.904], [8.977, 7.68, 6.53], [0.978, 8.847, 4.721], [1.695, 10.593, 7.607], [2.668, 0.552, 4.77], [5.636, 9.477, 0.421], [1.39, 2.791, 9.054], [10.064, 3.248, 0.246], [3.456, 0.498, 9.585], [5.304, 4.042, 2.736], [7.732, 10.54, 7.115], [2.961, 0.906, 1.782], [3.593, 6.363, 4.831], [10.314, 0.859, 6.301], [4.241, 5.428, 7.836], [7.268, 4.551, 7.674], [7.74, 5.879, 3.964], [0.332, 8.589, 8.978], [1.108, 6.366, 6.669], [9.915, 0.489, 9.332], [4.589, 3.244, 5.194], [2.005, 3.211, 6.319], [9.3, 6.527, 1.215], [2.993, 8.024, 7.913], [10.268, 4.278, 3.143], [7.559, 3.976, 1.549], [2.845, 8.827, 0.42], [5.876, 6.64, 0.914], [4.185, 3.884, 0.096], [7.72, 8.613, 2.251]]}}, "structure_relaxed_by_dft": {"cubic_cell_side_angstrom": 10.655, "positions_angstrom": {"Al": [[6.29, 7.635, 8.355], [1.842, 5.897, 9.921], [0.127, 9.511, 1.374], [4.547, 2.488, 8.165], [6.275, 8.437, 4.748]], "Ga": [[1.179, 6.795, 2.45], [7.567, 2.317, 9.393], [0.071, 1.249, 3.325], [8.069, 0.747, 1.629], [7.772, 2.387, 4.678], [4.584, 9.964, 6.826], [9.554, 4.646, 5.876], [3.755, 8.736, 3.064], [5.87, 0.402, 4.009], [9.696, 5.334, 8.95], [2.504, 3.53, 3.085]], "O": [[2.826, 9.837, 6.213], [6.065, 3.108, 8.721], [4.524, 0.301, 0.673], [4.373, 8.108, 1.421], [7.486, 7.317, 5.159], [6.369, 7.902, 10.107], [4.607, 0.775, 7.889], [7.527, 6.818, 2.068], [9.578, 5.605, 4.321], [5.866, 1.915, 5.146], [7.593, 9.806, 0.854], [4.722, 7.805, 4.361], [3.934, 4.712, 3.99], [9.773, 0.105, 2.192], [0.634, 4.462, 6.454], [6.06, 5.983, 7.86], [8.022, 0.663, 8.81], [9.377, 4.616, 1.33], [4.845, 8.468, 7.835], [1.193, 1.724, 7.345], [9.368, 6.926, 9.833], [1.383, 7.027, 8.626], [6.057, 9.919, 5.747], [3.055, 6.463, 6.624], [3.362, 2.466, 9.507], [5.803, 4.759, 0.888], [3.468, 5.348, 9.65], [2.589, 9.532, 9.223], [1.843, 9.805, 1.637], [3.903, 3.618, 6.996], [1.464, 2.03, 2.417], [8.649, 3.826, 9.139], [7.066, 4.066, 3.455], [10.268, 7.93, 2.17], [0.664, 4.591, 9.63], [7.172, 1.368, 3.07], [0.262, 1.756, 10.246], [9.64, 2.609, 3.915], [9.08, 5.822, 7.292], [2.186, 7.774, 3.699], [8.524, 0.845, 5.688], [2.748, 2.499, 4.715], [8.046, 3.623, 6.095], [1.331, 4.98, 2.817], [10.13, 9.435, 10.4], [0.722, 0.133, 4.682], [10.489, 10.042, 7.759], [0.109, 7.816, 6.139], [7.977, 2.255, 0.573], [7.746, 8.593, 7.859], [6.616, 9.41, 3.332], [3.836, 3.012, 1.854], [1.765, 6.915, 0.696], [4.023, 10.577, 3.512]], "Zn": [[8.237, 8.787, 9.884], [8.881, 7.621, 6.456], [1.068, 8.887, 4.976], [1.724, 10.536, 7.744], [2.651, 0.6, 4.794], [5.679, 9.461, 0.661], [1.45, 2.719, 9.1], [9.996, 3.235, 0.198], [3.734, 0.426, 9.655], [5.278, 4.085, 2.708], [7.68, 10.475, 7.06], [3.052, 0.958, 1.777], [3.54, 6.382, 4.801], [10.29, 0.856, 6.333], [4.216, 5.412, 7.832], [7.228, 4.51, 7.623], [7.703, 5.872, 3.867], [0.043, 8.374, 8.825], [1.107, 6.291, 6.679], [9.925, 0.469, 9.311], [4.585, 3.267, 5.176], [1.998, 3.196, 6.351], [9.184, 6.534, 1.042], [2.995, 7.959, 7.95], [10.182, 4.265, 3.086], [7.524, 3.97, 1.499], [2.743, 8.638, 0.325], [5.87, 6.675, 0.896], [4.189, 3.877, 0.086], [8.101, 8.621, 2.429]]}}, "run_times": ["r²SCAN response to a field in our DFT code, 4 runs (98 to 100 atoms): 27 to 31 s each on one H100."]}